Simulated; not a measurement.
{"formula": "PdAuTeO6", "space_group": "C2/c", "property": "Mössbauer parameters", "of": {"nucleus": "197Au"}, "method": {"name": "r²SCAN", "program": "dft", "known_error": "Those of linear gold(I) were 11 to 38% too small, and those of square-planar gold(III) up to 1.9 mm/s off, most of all where the measured one is near zero. These runs use the DFT code's usual PAW data, as the ground state did."}, "notes": ["The hyperfine field rests on the calculated magnetic order, leaves out its orbital and dipolar parts, which can be as large, and isn't given as a value. It has hardly been tested at this nucleus, and may be several times off.", "Spin–orbit coupling is left out, which can move the gradients at and beside Au and Te. In our tests it moved some heavy elements' by next to nothing, and Bi's in Bi₂Se₃ by over half.", "The gradients are those of the magnetic state, whose order, uneven filling of the orbitals or slight distortion can give a site a gradient or an asymmetry that the structure's symmetry forbids.", "The line was fitted to shifts from −1.47 to +2.45 mm/s, so one outside that range may be further off.", "The remaining notes are on the crystal's structure and ground state.", "r²SCAN can choose the wrong magnetic order, or give one to a crystal that really has none."], "caution": "The crystal's structure or ground state is in some doubt; see the notes after the results.", "values": {"sites": {"Au": {"isomer_shift_mm_per_s": null, "quadrupole_splitting_mm_per_s": -1.44, "Vzz_1e21_V_per_m2": -12.9, "asymmetry": 0.55, "Vzz_axis": "at 84° to its shortest bond (to O)", "contact_hyperfine_field_T": null}}}, "structure": {"cell": {"a": 5.094, "b": 9.191, "c": 9.672, "beta": 94.94}, "sites": [["Pd", "4e", 0, 0.3735, 0.25], ["Au", "4a", 0, 0, 0], ["Te", "4e", 0, 0.7044, 0.25], ["O", "8f", 0.1571, 0.4592, 0.8616], ["O", "8f", 0.19, 0.1462, 0.8661], ["O", "8f", 0.2039, 0.2213, 0.357]], "relaxed_in": "r²SCAN", "starting_structure": "a calculated one from the Alexandria database"}, "ground_state": {"method": "r²SCAN", "program": "dft", "energy_above_hull_meV_per_atom": 55, "magnetic_order": "antiferromagnetic", "kind_of_order_is_decided_in_this_method": false}, "notes_on_the_results": {"notes": ["The parameters are for atoms at rest. Velocities are for the γ ray of 77.3 keV. The splitting has the sign of eQVzz, for the ground level's tabulated quadrupole moment Q of +547 mb (Stone, IAEA, INDC(NDS)-0833, 2021).", "At Au the isomer shift comes out as −4.18 mm/s.", "At Au the calculation gives a contact hyperfine field of size 101.9 T.", "By Löwdin's projections in the DFT code, Au's d orbitals hold 9.23 electrons, and dxy + dx²−y² − (dxz + dyz)/2 − dz² is −0.50, with z along the axis of Vzz. These counts move charge from anions to cations, so they compare only between sites with like neighbours, and to about 0.03 electron. A positive imbalance makes Vzz more positive, but uneven p orbitals, which aren't counted, often outweigh it.", "The isomer shift is against a source in Pt, from the density at the nucleus by a straight line that is fitted to the measured shifts of 12 sites. It misses those by nearly a fifth of their range, so the shift isn't given as a value.", "The remaining notes are on the crystal's structure and ground state.", "The crystal's relaxation began in space group P-31c with 18 atoms in the primitive cell, and didn't keep that symmetry.", "The magnetic order is undecided, since the states that were compared may fill their orbitals differently.", "Against the structure on which the magnetic orders were first compared, the lowest one's relaxation strains the crystal by up to 4.8% and shifts atoms by up to 0.40 Å.", "The ground state's band edges weren't searched for again with spin–orbit coupling, so its gap with that may be too wide.", "Without a U, the gap in r²SCAN of a compound with moments on an open d shell can be several times too narrow."]}, "run_times": {"this_property": ["r²SCAN single point with electric field gradients (36 atoms, 300 k-points, spin-polarised): 3.5 min on 16 vCPUs (Intel Xeon).", "r²SCAN single point (36 atoms, 300 k-points, spin-polarised): 2.1 min on 16 vCPUs (AMD EPYC).", "Together these used 90 vCPU-minutes."]}}